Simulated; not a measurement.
{"formula": "RuRh5Pt6", "space_group": "Immm", "property": "magnetic ground state among collinear orders", "method": {"name": "r²SCAN", "program": "dft", "known_error": "On metals with no moment on V to Ni or in an f shell in our tests, it told rightly whether a magnet has a net moment or is an antiferromagnet in 4 of 7, gave moments to 7 of 18 that have no magnetic order, and made weak magnets' moments several times too large. Its competing phases and elements may have used any of our builds. Put on one zero, their energies agreed within 0.13 meV per atom in nine of ten, but about one magnetic run in fifty ended in another state."}, "notes": ["The moments are spins alone, and a site's is that within a sphere whose radius is about 0.4 of its atom's shortest bond.", "A label such as Rh1 counts that element's sites, in the structure's order.", "The values with spin–orbit coupling rest on a further run, with no atom moved and the spins started along c. All the others leave it out.", "The magnetic orders were compared without spin–orbit coupling, which is strong on Ru, and can change which is lowest.", "r²SCAN can give a metal moments that are too large, or that the real one lacks, and can choose the wrong order."], "caution": "Some of these results are doubtful; see the notes after them.", "values": {"magnetic_order": "antiferromagnetic", "kind_of_order_is_decided_in_this_method": true, "net_moment_μB_per_formula_unit": 0.0, "site_moments_μB": {"Ru": [1.1, -1.1], "Rh1": [0.48, -0.48], "Rh2": [0.31, -0.31], "Rh3": [0.4, -0.4], "Pt1": [0.04, -0.04]}, "with_spin_orbit": {"sizes_of_spin_moments_μB": {"Ru": 0.96, "Rh": {"from": 0.17, "to": 0.35}}}, "without_it_on_the_same_k_points": {"sizes_of_spin_moments_μB": {"Ru": 1.07, "Rh": {"from": 0.24, "to": 0.42}}}, "list_of_orders": [{"order": "the ground state's order (spins opposed in all of the Rh1–Ru pairs at 3.87 Å and all of the Rh3–Rh3 pairs at 4.76 Å)", "energy_meV_per_magnetic_atom": -24}, {"order": "parallel spins (0.5 μB on Ru and 0.1 μB on Rh)", "energy_meV_per_magnetic_atom": 0}, {"order": "spins opposed in half of the Rh3–Rh3 pairs at 4.76 Å (0.6 μB on Ru and 0.2 μB on only 2/3 of the Rh)", "energy_meV_per_magnetic_atom": 2.0}]}, "structure": {"cell": {"a": 3.87, "b": 7.752, "c": 11.615}, "sites": [["Ru", "2a", 0, 0, 0], ["Rh", "2d", 0.5, 0, 0.5], ["Rh", "4i", 0, 0, 0.335], ["Rh", "4j", 0.5, 0, 0.1641], ["Pt", "4h", 0, 0.2515, 0.5], ["Pt", "8l", 0, 0.2491, 0.1667]], "relaxed_in": "r²SCAN", "starting_structure": "a calculated one from the Alexandria database"}, "ground_state": {"method": "r²SCAN", "program": "dft", "energy_above_hull_meV_per_atom": 21}, "notes_on_the_results": {"notes": ["By their coarse meshes of k-points, the list's energies can be several meV off.", "Spins are parallel out to 3.87 Å, and opposed in all of the Ru–Ru pairs at 7.25 Å and in none at 7.75 Å. The spins form alternating (001) layers, 5.8 Å apart.", "This is the lowest state found from six collinear starts. The list's distances and energies, per Ru, are from rougher runs with fewer k-points, on the structure relaxed from parallel spins. With the two compared states relaxed and with the full k-points, this state lies 24 meV per Ru below parallel spins. The list leaves out the state without moments, which lies at +12.0."]}}